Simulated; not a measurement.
{"material": "amorphous Ge₂₇Sb₂₅S₂₄Se₂₄", "family": "selector and phase-change alloys", "design": {"base": "Ge", "second": "Sb", "second_percent": 25, "third": "S", "third_percent": 24, "fourth": "Se", "fourth_percent": 24}, "nominal_atomic_percent": {"Ge": 27.0, "S": 24.0, "Sb": 25.0, "Se": 24.0}, "method": "One cell of this glass, which learned potentials quenched from the melt and DFT then relaxed. One cell's values scatter about the glass's. The melts were cooled under a load, which was chosen to bring six trial glasses near their measured densities. So fast a quench leaves more disorder than a real glass has, and the composition may really crystallise or unmix. VASP then calculated the cells in r²SCAN+rVV10 at one k-point, without spin. A cell counts as relaxed if no force is over 0.15 eV/Å. A learned potential proposes how the ions follow a strain or a field, and directions in which it slides are pinned. That can leave one cell's modulus a fifth too high. The moduli are Voigt's averages, an upper bound. Neighbours are counted within 0.4 Å of the sum of their covalent radii but not across four-membered rings, and their means are over the atoms. The mean bond length averages each kind of bond's median. The formation energy is from the elements' crystals and molecules, whose runs had their own cutoff and k-meshes, with no correction. The electrons' responses are plain r²SCAN's. The spectrum is of independent electrons on a finer mesh, with the empty bands raised by HSE06's shift. Tauc's line is fitted where α is 100,000 to 400,000 per cm. The index is at 1550 nm, from that spectrum alone. The index leaves out the defects' absorption, below the Tauc gap or under 0.25 eV in r²SCAN. A nearly gapless cell's index can be a fifth from the others'.", "check_against_measurements": {"summary": "Against measurements on chalcogenide films and glasses, this method's mean error, and its root-mean-square error in a change, were: density 3% low and 4% (32 cases, and 1 with no value); Young's modulus 14% low and 20% (32 cases); index 7% high and 11% (18 cases); dielectric constant κ 4% high and 24% (8 cases, and 2 with no value); Tauc gap 22% low and 29% (27 cases). Over amorphous materials of all sorts, they were 1% high and 2% for 50 bond lengths, and 1% high and 13% for 53 coordination numbers. Between like materials the Tauc gap did no better than predicting no change. There were too few cases to judge dielectric constant κ. No formation energy or thermal conductivity was compared.", "properties": {"density": {"bar": "met", "least_change_taken_as_resolved": "10%"}, "Young's modulus": {"bar": "missed, with an error in a change of 20%, against a bar of 13% and 44% for predicting no change", "least_change_taken_as_resolved": "22%"}, "refractive index": {"bar": "missed, with an error in a change of 11%, against a bar of 3.5% and 22% for predicting no change", "least_change_taken_as_resolved": "13%"}, "mean bond length": {"bar": "missed, with an error in a change of 2.7% among films, against a bar of 2% and 22% for predicting no change", "least_change_taken_as_resolved": "4%"}, "mean coordination number": {"bar": "missed, with an error in a change of 13% (15% among films), against a bar of 10% and 69% for predicting no change", "least_change_taken_as_resolved": "17%"}}, "failed": {"Tauc gap, between like materials": "an error in a change of 29%, against a bar of 9% and 24% for predicting no change"}}, "atoms_in_the_cell": {"Ge": 26, "S": 23, "Sb": 24, "Se": 23}, "density_g_per_cm3": 4.499, "youngs_modulus_gpa": 24.022, "mean_coordination": 2.812, "mean_bond_length_angstrom": 2.503, "formation_energy_ev_per_atom": -0.142, "static_dielectric_constant": 17.949, "refractive_index": 3.333, "tauc_gap_ev": 0.856, "bulk_modulus_gpa": 17.504, "shear_modulus_gpa": 9.448, "electronic_dielectric_constant": 10.043, "hse06_gap_between_levels_at_gamma_ev": 1.088, "failures": [], "structure_from_the_learned_potential": {"cubic_cell_side_angstrom": 13.833, "positions_angstrom": {"Ge": [[10.914, 5.797, 11.431], [5.334, 9.583, 5.114], [0.882, 11.957, 1.321], [5.687, 0.851, 9.154], [10.158, 12.652, 8.438], [4.351, 13.05, 2.464], [5.159, 6.733, 5.797], [2.18, 7.984, 8.823], [2.459, 4.412, 4.692], [1.325, 5.63, 13.418], [10.897, 12.62, 1.352], [13.003, 3.988, 3.278], [1.808, 11.794, 5.24], [6.957, 5.366, 3.179], [13.791, 5.574, 7.023], [6.485, 6.173, 13.207], [11.479, 5.747, 13.826], [11.343, 12.765, 11.619], [0.229, 7.559, 5.643], [2.484, 8.944, 2.576], [8.597, 6.405, 6.163], [8.459, 7.778, 13.144], [10.292, 12.411, 4.884], [9.945, 4.004, 4.162], [9.269, 10.218, 13.218], [11.794, 1.99, 6.507]], "S": [[10.261, 13.753, 13.335], [11.374, 2.251, 4.095], [0.43, 9.971, 2.448], [4.14, 8.87, 8.147], [5.835, 9.347, 2.861], [2.161, 2.469, 11.274], [5.539, 4.628, 4.672], [6.534, 13.171, 7.799], [7.991, 7.109, 4.107], [0.337, 3.829, 5.684], [10.859, 10.42, 0.993], [10.928, 0.347, 9.945], [12.385, 6.735, 10.068], [8.376, 3.74, 2.571], [13.407, 0.39, 6.124], [0.869, 9.02, 7.296], [3.403, 5.327, 6.695], [8.99, 4.136, 6.142], [11.392, 5.63, 3.789], [9.081, 7.09, 11.081], [7.634, 9.771, 8.495], [9.43, 13.346, 2.921], [2.999, 9.871, 4.734]], "Sb": [[13.081, 2.159, 13.193], [0.88, 0.677, 8.197], [10.486, 8.063, 7.049], [5.513, 0.666, 12.71], [2.655, 4.017, 1.277], [5.949, 8.513, 9.796], [3.989, 3.279, 12.635], [7.823, 10.894, 2.881], [6.358, 1.34, 4.555], [12.765, 11.326, 5.36], [7.807, 11.943, 9.582], [3.176, 13.024, 7.259], [2.947, 7.612, 12.667], [0.608, 11.931, 9.48], [7.887, 4.079, 10.609], [11.891, 8.613, 4.561], [0.359, 4.167, 11.395], [12.095, 10.816, 8.148], [5.938, 12.321, 4.424], [1.983, 5.332, 8.743], [3.834, 1.682, 5.928], [5.565, 10.081, 13.553], [11.4, 5.548, 8.1], [4.706, 5.805, 11.205]], "Se": [[11.355, 3.517, 0.792], [10.394, 10.613, 11.123], [4.979, 2.771, 8.048], [13.421, 6.923, 0.588], [1.59, 6.793, 3.811], [6.732, 6.323, 7.656], [7.425, 1.431, 10.762], [1.374, 8.732, 10.935], [3.964, 12.179, 0.22], [4.121, 13.733, 10.667], [5.414, 6.091, 1.489], [2.101, 13.316, 3.305], [4.879, 10.503, 11.109], [12.86, 13.326, 2.323], [9.739, 0.323, 6.52], [5.195, 1.446, 2.18], [10.444, 3.565, 10.743], [7.529, 11.826, 13.604], [1.145, 1.943, 1.1], [8.744, 10.667, 5.428], [7.709, 4.116, 13.168], [9.799, 7.001, 1.103], [13.654, 12.547, 11.934]]}}, "structure_relaxed_by_dft": {"cubic_cell_side_angstrom": 13.956, "positions_angstrom": {"Ge": [[11.018, 5.749, 11.584], [5.457, 9.556, 5.111], [0.898, 11.765, 1.481], [5.816, 0.985, 9.456], [10.237, 12.678, 8.34], [4.236, 13.303, 2.609], [5.21, 6.717, 5.811], [2.264, 8.056, 8.944], [2.423, 4.427, 4.779], [1.38, 5.84, 13.504], [10.933, 12.688, 1.171], [13.14, 3.932, 3.351], [1.876, 11.76, 5.465], [7.094, 5.334, 3.252], [13.914, 5.616, 7.181], [6.618, 6.314, 13.396], [11.605, 5.731, 0.027], [11.348, 12.78, 11.58], [0.165, 7.614, 5.803], [2.408, 8.884, 2.731], [8.702, 6.392, 6.234], [8.664, 7.794, 13.23], [10.42, 12.467, 4.639], [10.076, 3.96, 4.253], [8.951, 10.353, 13.244], [11.874, 1.851, 6.574]], "S": [[10.533, 0.014, 13.307], [11.501, 2.2, 4.156], [0.315, 9.902, 2.738], [4.214, 8.904, 8.214], [5.886, 9.372, 2.846], [2.146, 2.599, 11.347], [5.662, 4.594, 4.764], [6.688, 13.604, 7.911], [8.134, 7.095, 4.16], [0.346, 3.86, 5.83], [10.646, 10.495, 0.858], [11.031, 0.237, 9.862], [12.472, 6.803, 10.256], [8.504, 3.691, 2.652], [13.565, 0.313, 6.185], [0.94, 9.071, 7.409], [3.467, 5.306, 6.756], [9.074, 4.116, 6.229], [11.528, 5.579, 3.893], [9.131, 6.913, 11.167], [7.514, 10.07, 8.172], [9.516, 13.518, 2.756], [3.11, 9.855, 4.802]], "Sb": [[13.39, 2.245, 13.231], [0.889, 0.616, 8.274], [10.486, 8.139, 7.219], [5.445, 0.599, 13.135], [2.814, 4.132, 1.076], [6.197, 8.613, 9.689], [4.109, 3.468, 12.517], [7.609, 11.148, 2.748], [6.352, 1.375, 4.76], [12.904, 11.374, 5.31], [7.861, 12.068, 9.52], [3.305, 13.168, 7.445], [2.976, 7.93, 12.897], [0.55, 11.955, 9.46], [7.991, 4.0, 10.74], [11.902, 8.67, 4.738], [0.402, 4.349, 11.483], [12.206, 10.851, 8.115], [5.841, 12.463, 4.564], [2.06, 5.402, 8.846], [3.903, 1.75, 6.248], [6.052, 10.717, 13.57], [11.497, 5.656, 8.269], [4.712, 6.159, 11.484]], "Se": [[11.605, 3.48, 0.818], [10.284, 10.64, 11.182], [5.02, 2.896, 8.356], [13.501, 7.021, 0.56], [1.459, 6.771, 3.944], [6.783, 6.331, 7.693], [7.575, 1.415, 11.019], [1.446, 8.895, 11.013], [3.908, 12.619, 0.278], [4.236, 13.863, 10.859], [5.562, 6.086, 1.574], [1.971, 13.292, 3.441], [5.113, 10.568, 11.173], [12.965, 13.294, 2.125], [9.805, 0.188, 6.407], [4.997, 1.62, 2.491], [10.566, 3.502, 10.892], [7.47, 12.843, 13.347], [1.279, 2.053, 1.079], [8.913, 10.595, 4.957], [7.651, 4.159, 13.3], [9.888, 6.902, 1.133], [13.658, 12.436, 11.894]]}}, "run_times": ["melt and quench on a learned NEP in LAMMPS, and an anneal on PET-MAD-S 1.6, 6 runs (96 to 104 atoms): 989 to 1,549 s each on 4 vCPUs (AMD EPYC).", "r²SCAN+rVV10 relaxation in VASP, 6 runs (96 to 104 atoms): 461 to 2,947 s each on 16 vCPUs (AMD EPYC, Intel Xeon).", "r²SCAN response to a field in VASP, 4 runs (96 to 104 atoms): 1,153 to 3,457 s each on 16 vCPUs (AMD EPYC, Intel Xeon).", "r²SCAN+rVV10 force constants in VASP, 4 runs (96 to 104 atoms): 449 to 819 s each on 16 vCPUs (AMD EPYC, Intel Xeon).", "r²SCAN+rVV10 elastic constants in VASP, 6 runs (96 to 104 atoms): 638 to 1,421 s each on 16 vCPUs (AMD EPYC, Intel Xeon).", "HSE06 levels in VASP, 4 runs (96 to 104 atoms): 177 to 248 s each on 16 vCPUs (AMD EPYC, Intel Xeon).", "r²SCAN optical spectrum in VASP, 4 runs (96 to 104 atoms): 375 to 641 s each on 16 vCPUs (AMD EPYC, Intel Xeon)."]}